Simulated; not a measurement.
{"formula": "KAg2FeV2O8", "space_group": "P-3", "property": "phonon spectrum", "method": {"name": "harmonic phonons by finite displacements in r²SCAN+U", "program": "The DFT code for the forces and phonopy 4.13 for the interpolation, with our own scripts for the force constants and sums", "known_error": "In our tests of r²SCAN on magnetic insulators, mostly with a U, the highest optical frequency at Γ, without any longitudinal shift, was typically 1% from the measured one and at worst 35% (17 crystals), and the entropy, which lacks the spins' part, up to 22% too low (4)."}, "notes": ["The force constants are from frozen waves at 8 distinct wavevectors, on a superlattice that is at least 10 Å across.", "Its magnetic state has less symmetry than its space group, as has any distortion that comes with it, which can split modes, and where it makes two kinds of one named point, the softer is listed.", "The LO–TO splitting is from Born charges and ε∞ found by perturbation theory with PBEsol+U, on the crystal as relaxed in PBEsol+U, with a U of 3.5 eV on Fe and 2.4 eV on V, so the longitudinal modes and the highest frequency are less sure than the rest.", "The optical frequencies at Γ are without the shift of the longitudinal modes.", "The sums over the modes are given whether or not the crystal survives to each temperature, and leave out anharmonicity, thermal expansion and the spins' part.", "An instability between the calculated wavevectors could be missed, as could a weak one to a uniform strain.", "The Debye temperature is that of a Debye spectrum with the same mean frequency, and can lie far from the usual one, which rests on the sound waves.", "The dispersion's lines are in the reciprocal axes of the conventional cell, and run from Γ up to the wave that doubles the primitive cell. A point with * is interpolated, which is least sure for the lowest branches, and can make a real mode imaginary. At ζ = 0 the longitudinal modes have their shift for that direction. The moments make some equivalent directions unlike. Each line is only one of those, and its indices don't say which.", "The remaining notes are on the crystal's structure and ground state.", "In our tests on oxides, the gap in r²SCAN with a U missed measured ones by 0.5 eV on average, and was about as often too wide as too narrow.", "r²SCAN+U can choose the wrong magnetic order, or give one to a crystal that really has none."], "structure": {"cell": {"a": 5.471, "c": 7.291}, "sites": [["K", "1a", 0, 0, 0], ["Ag", "2d", "1/3", "2/3", 0.2806], ["Fe", "1b", 0, 0, 0.5], ["V", "2d", "1/3", "2/3", 0.7365], ["O", "2d", "1/3", "2/3", 0.9629], ["O", "6g", 0.0824, 0.3308, 0.6614]], "relaxed_in": "r²SCAN+U (U = 2.5 eV on Fe and 1 eV on V)", "starting_structure": "a calculated one from the Materials Project"}, "values": {"has_imaginary_modes": false, "highest_frequency_cm-1": 973, "optical_frequencies_at_gamma_cm-1": [59, 59, 65, 80, 80, 96, 104, 104, 122, 122, 133, 147, 147, 176, 176, 191, 228, 228, 260, 293, 310, 328, 328, 348, 350, 350, 379, 398, 400, 414, 414, 708, 708, 726, 727, 795, 859, 920, 934], "highest_longitudinal_frequency_at_gamma_cm-1": 965, "frequencies_at_zone_boundary_cm-1": {"A": [37, 37, 37, 37, 61, 79, 89, 89, 106, 106, 114, 124, 124, 132, 153, 153, 165, 165, 199, 234, 235, 257, 300, 305, 326, 327, 346, 346, 358, 394, 396, 400, 419, 419, 707, 707, 727, 727, 840, 860, 938, 973], "M": [50, 62, 63, 73, 74, 75, 83, 85, 86, 101, 123, 131, 143, 160, 163, 166, 187, 197, 219, 225, 235, 241, 272, 298, 313, 321, 335, 338, 355, 371, 392, 406, 433, 437, 716, 733, 749, 791, 815, 885, 916, 921], "L": [59, 60, 68, 68, 72, 73, 84, 85, 98, 110, 126, 132, 142, 152, 153, 164, 188, 200, 217, 226, 230, 237, 278, 296, 316, 319, 332, 346, 357, 367, 395, 402, 419, 436, 715, 733, 752, 794, 798, 878, 926, 929]}, "dispersion_cm-1": {"(ζ, 0, 0)": {"ζ = 0": [0, 0, 0, 59, 59, 65, 80, 84, 96, 104, 104, 122, 122, 133, 147, 148, 176, 176, 191, 228, 260, 271, 293, 310, 328, 348, 348, 350, 350, 379, 398, 400, 414, 429, 708, 708, 726, 795, 845, 859, 920, 934], "ζ = 1/4*": [35, 46, 63, 65, 77, 81, 82, 85, 90, 99, 114, 128, 132, 134, 152, 163, 173, 183, 191, 234, 249, 266, 288, 305, 311, 328, 344, 349, 358, 367, 398, 403, 427, 430, 711, 728, 731, 795, 824, 878, 918, 928], "ζ = 1/2": [50, 62, 63, 73, 74, 75, 83, 85, 86, 101, 123, 131, 143, 160, 163, 166, 187, 197, 219, 225, 235, 241, 272, 298, 313, 321, 335, 338, 355, 371, 392, 406, 433, 437, 716, 733, 749, 791, 815, 885, 916, 921]}, "(ζ, ζ, 0)": {"ζ = 0": [0, 0, 0, 59, 59, 65, 80, 84, 96, 104, 104, 122, 122, 133, 147, 148, 176, 176, 191, 228, 260, 271, 293, 310, 328, 348, 348, 350, 350, 379, 398, 400, 414, 429, 708, 708, 726, 795, 845, 859, 920, 934], "ζ = 1/3*": [28, 63, 63, 72, 72, 74, 77, 85, 85, 123, 134, 134, 151, 151, 176, 176, 177, 200, 214, 232, 232, 234, 279, 279, 321, 321, 321, 343, 361, 362, 395, 421, 421, 429, 733, 733, 747, 801, 801, 883, 918, 918], "ζ = 1/2": [50, 62, 63, 73, 74, 75, 83, 85, 86, 101, 123, 131, 143, 160, 163, 166, 187, 197, 219, 225, 235, 241, 272, 298, 313, 321, 335, 338, 355, 371, 392, 406, 433, 437, 716, 733, 749, 791, 815, 885, 916, 921]}, "(0, 0, ζ)": {"ζ = 0": [0, 0, 0, 59, 59, 65, 80, 80, 99, 104, 104, 122, 122, 147, 147, 151, 176, 176, 191, 228, 228, 272, 296, 310, 328, 328, 348, 350, 350, 398, 400, 405, 414, 414, 708, 708, 726, 727, 840, 859, 934, 965], "ζ = 1/4*": [25, 25, 47, 48, 48, 70, 86, 86, 102, 104, 104, 124, 124, 145, 148, 148, 171, 171, 195, 231, 232, 265, 296, 309, 327, 327, 348, 348, 353, 396, 397, 403, 417, 417, 708, 708, 727, 727, 840, 859, 936, 969], "ζ = 1/2": [37, 37, 37, 37, 61, 79, 89, 89, 106, 106, 114, 124, 124, 132, 153, 153, 165, 165, 199, 234, 235, 257, 300, 305, 326, 327, 346, 346, 358, 394, 396, 400, 419, 419, 707, 707, 727, 727, 840, 860, 938, 973]}}, "density_of_states": {"bin_width_cm-1": 50, "percent_of_modes": [2, 19, 11, 11, 7, 6, 9, 8, 7, 0, 0, 0, 0, 0, 7, 2, 2, 2, 4, 0]}, "mean_frequency_cm-1": 326, "mean_frequency_by_element_cm-1": {"K": 99, "Ag": 85, "Fe": 232, "V": 405, "O": 407}, "debye_temperature_of_the_mean_frequency_K": 626, "widest_gap_cm-1": 268, "branch_groups": [{"branches": 34, "range_cm-1": [0, 439], "kinetic_energy_percent": {"O": 53, "Ag": 18, "V": 12}}, {"branches": 5, "range_cm-1": [707, 845], "kinetic_energy_percent": {"O": 75, "V": 25}}, {"branches": 1, "range_cm-1": [859, 886], "kinetic_energy_percent": {"O": 84, "V": 16}}, {"branches": 2, "range_cm-1": [916, 973], "kinetic_energy_percent": {"O": 77, "V": 23}}], "zero_point_energy_meV_per_atom": 60.6, "vibrational_free_energy_meV_per_atom": {"50 K": 60, "100 K": 57, "200 K": 43, "298 K": 21, "600 K": -85, "1000 K": -280}, "vibrational_entropy_J_per_K_mol_atoms": {"50 K": 3.1, "100 K": 8.6, "200 K": 18.2, "298 K": 25.5, "600 K": 40.6, "1000 K": 52.7}, "isochoric_heat_capacity_J_per_K_mol_atoms": {"50 K": 5.5, "100 K": 10.8, "200 K": 16.7, "298 K": 19.7, "600 K": 23.1, "1000 K": 24.2}, "isochoric_specific_heat_at_298_K_J_per_g_K": 0.509, "mean_on_site_force_constant_N_per_m": {"K": 26, "Ag": 59, "Fe": 208, "V": 735, "O": 221}, "rms_displacement_along_one_axis_at_298_K_Å": {"K": 0.158, "Ag": 0.119, "Fe": 0.087, "V": 0.081, "O": 0.123}, "rms_displacement_along_one_axis_at_0_K_Å": {"K": 0.069, "Ag": 0.046, "Fe": 0.042, "V": 0.039, "O": 0.066}, "rms_displacement_by_axis_at_298_K_Å": {"K": {"c": 0.121, "perpendicular to c": 0.174}, "Ag": {"c": 0.131, "perpendicular to c": 0.113}, "Fe": {"c": 0.103, "perpendicular to c": 0.077}, "V": {"c": 0.086, "perpendicular to c": 0.078}, "O": {"c": 0.129, "perpendicular to c": 0.12}}}, "ground_state": {"method": "r²SCAN+U", "program": "dft", "energy_above_hull_meV_per_atom": 0, "magnetic_order": "antiferromagnetic"}, "notes_on_the_results": {"notes": ["The zone's boundary is listed only where a wave doubles the cell. The softest mode there has 55% of its kinetic energy on Ag, 20% on O, 16% on V and 10% on Fe, and moves the atoms mostly perpendicular to c. Ag moves furthest.", "The forces are those of its calculated antiferromagnetic order at 0 K."]}, "run_times": {"this_property": ["r²SCAN+U single point, 207 runs (spin-polarised): from 25 s (28 atoms, 72 k-points) to 90 s (56 atoms, 36 k-points) on 16 vCPUs, summing to 3.1 h.", "PBEsol+U single point, 2 runs (28 atoms, spin-polarised): 11 s (36 k-points) and 24 s (96 k-points) on 16 vCPUs (AMD EPYC).", "PBEsol+U relaxation (28 atoms, 36 k-points, spin-polarised, 6 steps): 25 s on 16 vCPUs (AMD EPYC).", "PBEsol+U single point with band energies, 3 runs (28 atoms, 96 k-points, spin-polarised): from 32 s (bands at 34 k-points) to 52 s (bands at 117 k-points) on 16 vCPUs (AMD EPYC), summing to 2.1 min.", "PBEsol+U DFPT permittivity and Born charges with their ground state (28 atoms, 45 k-points, further k-points of its own for the field's response, spin-polarised): 77 s on 16 vCPUs (AMD EPYC).", "phonopy, phonon spectrum and thermal properties from given force constants (14 atoms): 6 s on 4 vCPUs (AMD EPYC).", "phonopy, phonon density of states from given force constants (14 atoms): 3 s on 4 vCPUs (AMD EPYC).", "phonopy, phonon dispersion from given force constants (14 atoms): 1 s on 4 vCPUs (AMD EPYC).", "Together these used 51 vCPU-hours."]}}